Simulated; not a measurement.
{"formula": "FeWO4Cl", "space_group": "P4/nmm", "property": "magnetic ground state among collinear orders", "method": {"name": "r²SCAN+U+rVV10 (U = 2.5 eV on Fe and 3 eV on W)", "program": "dft", "known_error": "On oxides and halides with a U in our tests, it told rightly whether a magnet has a net moment or is an antiferromagnet in 158 of 184, missed measured ordered moments by 0.3 μB on average, and gave an order to 10 of 11 that really have none. Its competing phases and elements may have used one too. Put on one zero, their energies agreed within 0.13 meV per atom in nine of ten, but about one magnetic run in fifty ended in another state."}, "notes": ["The moments are spins alone, and a site's is that within a sphere whose radius is about 0.4 of its atom's shortest bond.", "The values with spin–orbit coupling rest on a further run, with no atom moved and the spins started along c. All the others leave it out.", "In our tests on oxides, the gap in r²SCAN with a U missed measured ones by 0.5 eV on average, and was about as often too wide as too narrow."], "caution": "Some of these results are doubtful; see the notes after them.", "values": {"magnetic_order": "antiferromagnetic", "kind_of_order_is_decided_in_this_method": true, "net_moment_μB_per_formula_unit": 0.0, "site_moments_μB": {"Fe": [3.94, -3.94], "O": [0.07, -0.07], "Cl": [0.1, -0.1]}, "with_spin_orbit": {"sizes_of_spin_moments_μB": {"Fe": 3.94}}, "without_it_on_the_same_k_points": {"sizes_of_spin_moments_μB": {"Fe": 3.94}}, "list_of_orders": [{"order": "the ground state's order (spins opposed in all of the Fe–Fe pairs at 5.24 Å, half at 5.28 Å and all at 6.69 Å)", "energy_meV_per_magnetic_atom": -23}, {"order": "spins opposed in all of the Fe–Fe pairs at 5.24 Å, none at 5.28 Å and none at 6.69 Å", "energy_meV_per_magnetic_atom": -22}, {"order": "spins opposed in all of the Fe–Fe pairs at 5.24 Å, half at 5.28 Å and half at 6.69 Å", "energy_meV_per_magnetic_atom": -22}, {"order": "spins opposed in all of the Fe–Fe pairs at 5.24 Å, all at 5.28 Å and none at 6.69 Å", "energy_meV_per_magnetic_atom": -18.7}, {"order": "parallel spins", "energy_meV_per_magnetic_atom": 0}]}, "structure": {"origin_choice": 2, "cell": {"a": 6.731, "c": 5.054}, "sites": [["Fe", "2c", 0.25, 0.25, 0.2647], ["W", "2a", 0.75, 0.25, 0], ["O", "8i", 0.25, 0.5374, 0.2076], ["Cl", "2c", 0.25, 0.25, 0.7144]], "relaxed_in": "r²SCAN+U+rVV10 (U = 2.5 eV on Fe and 3 eV on W)", "starting_structure": "a calculated one from the Materials Project"}, "ground_state": {"method": "r²SCAN+U+rVV10", "program": "dft", "energy_above_hull_meV_per_atom": 53}, "notes_on_the_results": {"notes": ["By their coarse meshes of k-points, the list's energies can be several meV off.", "The crystal's strongest bonds, judged by their lengths, formed layers before its relaxation, and now form a three-dimensional network.", "Spins are opposed in all of the Fe–Fe pairs at 5.05 Å and in half at 5.32 Å. The spins form (111) layers 1.6 to 1.8 Å apart, two up and two down. The pairs that Cl bridges at over 140° are Fe–Cl–Fe at 5.05 Å (180°), all opposed.", "This is the lowest state found from 14 collinear starts. The list's distances and energies, per Fe, are from rougher runs with fewer k-points, on the structure relaxed from parallel spins. With the two compared states relaxed and with the full k-points, this state lies 32 meV per Fe below parallel spins. The list leaves out further states, from −5.6 up."]}}